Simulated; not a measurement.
{"formula": "Sr2MgIr4Sb3", "space_group": "P-4m2", "property": "orbital make-up of the electronic states", "method": {"name": "r²SCAN, with Löwdin's projections of the states", "program": "our DFT code", "known_error": "In our tests on 61 crystals, our DFT code and VASP agreed within 0.05 eV on a centre and 1 point on a share nine times in ten, but another choice of orbitals often changes a share by 10 to 60% of itself, and typically moves a centre by 0.1 eV, or by 0.3 for an early metal's d and 0.7 for a metal's p."}, "notes": ["Our DFT code projects the states on free atoms' orbitals, made orthogonal by Löwdin's method, and our own script averages over energy, so counts and shares are approximate.", "A shell's centre is the mean energy of the middle 80% of its filled states, over all its element's atoms, and its marks are the means around their 10% and 90% points. Its count includes its share of the bonds, so a formally empty shell has one too.", "Energies are from the Fermi level, and states are counted down to −12 eV, or −17 for Sb 5s and Sb 5p. A shell may have gaps between its marks, so its centre is a mean and needn't be a level. Weight in a distant band can pull a mark far out, and the centre too.", "Densities of states are of both spins, and are converged to about 5%, except beside narrow peaks and in dips. Those at the Fermi level are averaged over about 0.1 eV, so beside a steep edge they take in its tail.", "The rest of the states lies in shells that aren't named, such as most elements' outer s, or in no orbital, as between the atoms. Most metals' empty p shells aren't projected on, so their neighbours' counts and shares take in part of that weight.", "The empty d shell of Sr is projected on for the shares, and not for the counts.", "The d shell of Sr is wide enough to take in part of the neighbours' states, so its weight at the Fermi level can be too high.", "These states are calculated without spin–orbit coupling, which would split Ir 5d and Sb 5p."], "values": {"filled_shells": {"Ir 5d": {"electrons_per_atom": 8.4, "centre_eV": -2.7, "lower_mark_eV": -4.9, "upper_mark_eV": -1.3}, "Sb 5s": {"electrons_per_atom": 1.6, "centre_eV": -10.53, "lower_mark_eV": -11.4, "upper_mark_eV": -5.5}, "Sb 5p": {"electrons_per_atom": 3.6, "centre_eV": -4.32, "lower_mark_eV": -6.2, "upper_mark_eV": -1.0}}, "states_at_the_fermi_level_per_eV_per_atom": 0.65, "mean_states_per_eV_per_atom_in_ranges_from_the_fermi_level": {"−1.5 to 0 eV": 0.47, "−0.3 to 0 eV": 0.49, "0 to 0.3 eV": 0.46, "0 to 1.5 eV": 0.48}, "shares_at_the_fermi_level_percent": {"Ir 5d": 43, "Sb 5p": 28, "Sr 4d": 17, "Sb 5s": 1, "the rest": 11}, "states_at_the_fermi_level_per_eV_per_atom_of_its_element": {"Sr 4d": 0.55, "Ir 5d": 0.7, "Sb 5s": 0.029, "Sb 5p": 0.6}}, "structure": {"cell": {"a": 4.38, "c": 11.166}, "sites": [["Sr", "2g", 0, 0.5, 0.2477], ["Mg", "1a", 0, 0, 0], ["Ir", "1c", 0.5, 0.5, 0.5], ["Ir", "1d", 0, 0, 0.5], ["Ir", "2g", 0, 0.5, 0.8658], ["Sb", "1b", 0.5, 0.5, 0], ["Sb", "2g", 0, 0.5, 0.633]], "relaxed_in": "r²SCAN", "starting_structure": "a calculated one from the Alexandria database"}, "ground_state": {"method": "r²SCAN", "program": "our DFT code", "energy_above_hull_meV_per_atom": 61, "magnetic_order": "none"}, "notes_on_the_results": {"notes": ["Within 1.5 eV of the Fermi level the density of states, per eV and atom and averaged over about 0.1 eV, is highest (0.76) at the lower end of that range. Within 1.5 eV of the Fermi level it is lowest (0.28) at the upper end of that range."]}, "run_times": {"this_property": ["Our DFT code, r²SCAN single point with density of states, 2 runs (10 atoms, 256 k-points, 1,350-point k-mesh for the density of states): 30 to 43 s each on 16 vCPUs (AMD EPYC).", "Of these, the runs added for the analysis of the shells (methods run: r²SCAN) used 8.0 vCPU-minutes.", "Of these, the runs added for the analysis of the Fermi level (methods run: r²SCAN) used 11 vCPU-minutes.", "A calculation may also rest on runs that weren't added for it."]}}